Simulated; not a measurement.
{"guest": "N", "face": "tetragonal MoSi₂(110)", "about": "N in place of Mo, from the face inwards. That bears on whether it gathers at the face of a growing film of MoSi2, or is buried in it. The face was cut from the crystal with a = 3.22, c = 7.87 Å, with Mo and Si outermost.", "method": "Plane-wave PAW DFT in VASP 6.6.1, with its usual datasets at 450 eV. rev-vdW-DF2 made the structures, from the proposals of the learned potential PET-MAD. RPBE, BEEF-vdW and r²SCAN+rVV10 are single points on those, with all lengths scaled to each one's own lattice. The face is an ideal one, in a small cell with no other defect, and energies are electronic unless they say otherwise. The slab is Mo18Si36, 11.4 Å thick with its lowest 18 atoms held, in a cell of 0.54 nm² by 24.9 Å. Its k-mesh is 3×3 for structures and 5×5 for energies, which are extrapolated from a Gaussian smearing of 0.2 eV, and have a dipole correction. The slab's runs have no spin, and each state was tested for a magnet from one start in rev-vdW-DF2. Against rev-vdW-DF2's, lengths are +0.5% in RPBE, +0.0% in BEEF-vdW, -0.5% in r²SCAN+rVV10. The guest is counted from NH3 less 3/2 H2, in the gas, and the atom that it replaces from solid Mo, which needn't be in equilibrium with this compound.", "search": "One Mo atom was replaced in each of 3 of its planes. At each site, PET-MAD relaxed 32 starts up to 1.5 Å off the site, and DFT the lowest one or two that stayed within 2.4 Å of it and left the other atoms on theirs. Any structure in which whole planes of the film had slid was set aside, even if lower, since these values are for the unfaulted film. The guest may be lower between the atoms, on top of the face, or where a neighbour has filled the site, none of which is sought here, and nor is any barrier.", "known_errors": ["Our check against measurements, mostly quoted ones, had only lone atoms in pure metals, with no halogen and only two on a lattice site. It added the interstitials' zero-point energies. For the deepest H's energy against the enthalpy of solution in the bulk, in 14 cases (H), rev-vdW-DF2 was off by a mean 0.11 eV (24% of their mean size), and by 21% in the changes between them, which met our mark. The first figure is 42% in RPBE, 52% in BEEF-vdW and 23% in r²SCAN+rVV10. For the face's state against the deepest, beside the enthalpy of segregation, in 15 cases (C, S, Si and H), rev-vdW-DF2 was off by a mean 0.29 eV (23% of their mean size), and by 56% in the changes between them, which missed our mark. The first figure is 25% in RPBE, 25% in BEEF-vdW and 30% in r²SCAN+rVV10. Those on a lattice site were off by 0.70 eV (50%) and 0.75 eV (79%), against measurements that we had marked beforehand as weak.", "In random samples, the differences between a case's states and tops moved by a mean 0.01 eV (1% of their mean size) and at most 0.10 eV, in 174 cases, with two more k-points each way in rev-vdW-DF2. Lone atoms' formation energies then moved by a mean 0.01 eV (1% of their mean size) and at most 0.14 eV, in 171 cases. The Bader charges' grid wasn't tested.", "Our DFT code, a second code with its own datasets, differed on the energies between states and tops by a mean 0.02 eV (1% of their mean size) and at most 0.14 eV, in 122 cases, and in r²SCAN+rVV10 by a mean 0.02 eV (1% of their mean size) and at most 0.15 eV, in 122 cases. It didn't repeat the formation energies.", "On lattice sites, a larger slab moved those differences in rev-vdW-DF2 by a mean 0.11 eV (13% of their mean size) and at most 0.53 eV, in 18 cases, and the formation energies by a mean 0.09 eV (5% of their mean size) and at most 0.59 eV, in 20 cases.", "Between the atoms, a larger slab moved those differences in rev-vdW-DF2 by a mean 0.08 eV (4% of their mean size) and at most 0.37 eV, in 9 cases, and the formation energies by a mean 0.05 eV (4% of their mean size) and at most 0.20 eV, in 9 cases.", "With three times the starts, on the same potential, 1 of 119 states and 1 of 15 tops were new or over 0.05 eV lower."], "sites": [{"site_under_the_outermost_atoms_Å": 0.1, "the_guest_lies": "beside or over the vacancy, rather than in it", "formation_energy_eV": {"rev-vdW-DF2": 2.03, "RPBE": 2.6, "BEEF-vdW": 2.33, "r²SCAN+rVV10": 2.44, "range": "0.57 eV, 24% of their mean size", "signs": "agree"}, "energy_over_that_at_4.6_Å_eV": {"rev-vdW-DF2": -2.84, "RPBE": -2.81, "BEEF-vdW": -2.97, "r²SCAN+rVV10": -3.01, "range": "0.20 eV, 7% of their mean size", "signs": "agree"}, "in_rev-vdW-DF2": {"move_off_the_site_Å": 1.36, "height_over_the_clean_face's_outermost_atoms_Å": 0.08, "nearest_neighbours_Å": {"Si": [1.77, 1.81, 1.88]}, "bader_charge_e": -2.12, "largest_move_of_a_film_atom_Å": 0.5, "it_and_its_neighbours_Å": "N 0.00 0.00 0.08; Si 0.49 -1.69 0.30; Si 1.57 0.89 -0.07; Si -0.34 -0.11 -1.77"}}, {"site_under_the_outermost_atoms_Å": 2.3, "the_guest_lies": "beside or over the vacancy, rather than in it", "formation_energy_eV": {"rev-vdW-DF2": 4.77, "RPBE": 5.32, "BEEF-vdW": 5.18, "r²SCAN+rVV10": 5.38, "range": "0.61 eV, 12% of their mean size", "signs": "agree"}, "energy_over_that_at_4.6_Å_eV": {"rev-vdW-DF2": -0.09, "RPBE": -0.09, "BEEF-vdW": -0.12, "r²SCAN+rVV10": -0.07, "range": "0.05 eV, of values near zero", "signs": "agree"}, "in_rev-vdW-DF2": {"move_off_the_site_Å": 1.29, "height_over_the_clean_face's_outermost_atoms_Å": -1.78, "nearest_neighbours_Å": {"Si": [1.84, 1.85, 1.88]}, "bader_charge_e": -2.03, "largest_move_of_a_film_atom_Å": 0.24, "it_and_its_neighbours_Å": "N 0.00 0.00 -1.78; Si 1.26 -1.27 -2.18; Si 0.65 0.04 -0.04; Si -1.39 -1.12 -2.36"}}, {"site_under_the_outermost_atoms_Å": 4.6, "the_guest_lies": "beside or over the vacancy, rather than in it", "formation_energy_eV": {"rev-vdW-DF2": 4.86, "RPBE": 5.41, "BEEF-vdW": 5.3, "r²SCAN+rVV10": 5.45, "range": "0.59 eV, 11% of their mean size", "signs": "agree"}, "in_rev-vdW-DF2": {"move_off_the_site_Å": 1.25, "height_over_the_clean_face's_outermost_atoms_Å": -4.82, "nearest_neighbours_Å": {"Si": [1.76, 1.89, 1.93, 1.93]}, "bader_charge_e": -2.29, "largest_move_of_a_film_atom_Å": 0.4, "it_and_its_neighbours_Å": "N 0.00 0.00 -4.82; Si -0.87 1.51 -4.56; Si -0.02 0.04 -6.71; Si -1.61 -1.02 -4.55; Si 1.69 0.88 -4.55"}}], "doubts": ["Some of these results are doubtful; see the notes after them."], "notes_on_the_results": {"doubts": ["The state at 0.1 Å isn't the lowest that was found. A structure with the guest over 2.4 Å from the site lies 1.36 eV lower, in rev-vdW-DF2 on the structures' mesh, and such structures weren't sought for themselves.", "The state at 2.3 Å isn't the lowest that was found. A structure with the guest over 2.4 Å from the site lies 1.27 eV lower, in rev-vdW-DF2 on the structures' mesh, and such structures weren't sought for themselves."]}, "run_times": ["rev-vdW-DF2 single points on a crystal at several volumes in VASP, 2 runs (1 to 3 atoms): 353 to 444 s each on 16 vCPUs (AMD EPYC).", "RPBE single points on a crystal at several volumes in VASP, 2 runs (1 to 3 atoms): 25 to 72 s each on 16 vCPUs (AMD EPYC).", "BEEF-vdW single points on a crystal at several volumes in VASP, 2 runs (1 to 3 atoms): 420 to 454 s each on 16 vCPUs (AMD EPYC).", "r²SCAN+rVV10 single points on a crystal at several volumes in VASP, 2 runs (1 to 3 atoms): 94 to 568 s each on 16 vCPUs (AMD EPYC).", "a search with the learned potential PET-MAD, 4 runs (54 atoms): 50 to 86 s each on 16 vCPUs (AMD EPYC).", "rev-vdW-DF2 relaxation of a slab in VASP, with the learned potential PET-MAD choosing the steps, 9 runs (54 atoms): 353 to 1,074 s each on 16 vCPUs (AMD EPYC, Intel Xeon).", "rev-vdW-DF2 single point on a slab in VASP, with Bader's charges by critic2, 4 runs (54 atoms): 416 to 699 s each on 16 vCPUs (AMD EPYC, Intel Xeon).", "RPBE, BEEF-vdW and r²SCAN+rVV10 single points on a slab in VASP, 4 runs (54 atoms): 1,584 to 2,353 s each on 16 vCPUs (AMD EPYC, Intel Xeon).", "rev-vdW-DF2 test for spin in VASP, 4 runs (54 atoms): 849 to 6,352 s each on 16 vCPUs (AMD EPYC, Intel Xeon).", "rev-vdW-DF2 relaxation of a molecule, and its single points in four functionals, in VASP, 2 runs (2 to 4 atoms): 132 to 197 s each on 16 vCPUs (AMD EPYC, Intel Xeon)."]}